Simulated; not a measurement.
{"formula": "Sn", "space_group": "Fd-3m", "property": "the optical frequencies, with the atoms that move in each", "method": {"name": "lattice dynamics at Γ, starting from the crystal as relaxed in OFR2", "program": "VASP 6.6.1", "run_in": "OFR2", "as_run": ["VASP calculated the vibrations at Γ from displacements in OFR2, for the relaxed crystal."], "in_general": "The harmonic frequencies at the zone centre of the primitive cell are calculated in the ground state's own method and magnetic order, for a metal or an insulator. They leave out the longitudinal shift, anharmonicity and the rest of the zone, so they can't show that a crystal is stable. Against 15 or more crystals' measurements, r²SCAN's and HSE06's highest frequency was typically 2 or 3% off, more if soft. Our DFT code gives the force constants, or VASP the forces on displaced atoms, from which our own scripts take them. The scripts impose the crystal's symmetry and the acoustic sum rule, and find the modes."}, "notes": ["VASP calculated the vibrations at Γ from displacements in OFR2, for the relaxed crystal."], "values": {"lowest_optical_vibration_at_Γ_in_cm⁻¹": 186, "highest_vibration_at_Γ_without_the_longitudinal_shift_in_cm⁻¹": 186}, "structure": {"origin_choice": 2, "cell": {"a": 6.521}, "sites": [["Sn", "8a", 0.125, 0.125, 0.125]], "relaxed_in": "OFR2", "starting_structure": "a measured one from the Crystallography Open Database"}, "notes_on_the_results": {"notes": ["Optical vibrations at Γ in cm⁻¹: 186 (×3).", "The root mean square of all the frequencies at Γ, with the three acoustic ones as zero, is 132 cm⁻¹."]}, "run_times": {"this_calculation": ["VASP, OFR2 forces in one displaced cell for Γ phonons (2 atoms, 14×14×14 k-mesh): 8.3 min on 16 vCPUs (AMD EPYC)."]}}